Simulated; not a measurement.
{"formula": "Se", "space_group": "P3_221", "property": "the electronic and static permittivities, Born charges and optical vibrations at Γ", "method": {"name": "the dielectric response, starting from the crystal as relaxed in r²SCAN+rVV10", "program": "our DFT code", "run_in": "r²SCAN+rVV10", "as_run": ["Our DFT code calculated the response to a field by perturbation theory in r²SCAN, and the vibrations at Γ from displacements in r²SCAN+rVV10, for the relaxed crystal."], "by_quantity": ["birefringence: r²SCAN, of the electrons alone, at long wavelengths; in size", "electronic permittivity: r²SCAN", "refractive index: r²SCAN, of the electrons alone, at long wavelengths"], "in_general": "Perturbation theory gives the electronic permittivity and, except in most magnets, the Born charges. Where it can't take the ground state's functional, another stands in. Harmonic vibrations give the ions' part. Against measurements, r²SCAN's electronic permittivity was typically 5% off (HSE06's 2%), at worst 31% high or 66% low, and the top frequency 3%. Across 120 crystals, r²SCAN's static permittivity was typically 4% off below 20, and 21% above. Our DFT code gives the electrons' response and force constants. A repeat uses VASP. Our own scripts take slopes where runs give only forces or Berry phases, impose symmetry and sum rules, find the modes, and apply Gonze and Lee's formulas.", "caveats": ["In our tests r²SCAN's ε∞ was 7% above measurement in GaAs, but 29% in Cu₂O, whose band edge has d states."]}, "notes": ["Our DFT code calculated the response to a field by perturbation theory in r²SCAN, and the vibrations at Γ from displacements in r²SCAN+rVV10, for the relaxed crystal."], "caution": "Some of these results are doubtful; see the notes after them.", "structure": {"cell": {"a": 4.296, "c": 5.037}, "sites": [["Se", "3a", 0.2284, 0, "2/3"]], "relaxed_in": "r²SCAN+rVV10", "starting_structure": "a measured one from the Crystallography Open Database"}, "values": {"electronic_permittivity": "10.74 (in r²SCAN)", "static_permittivity": 11.9, "refractive_index": "3.277 (in r²SCAN)", "birefringence": "0.777 (in r²SCAN)", "lowest_optical_vibration_at_Γ_in_cm⁻¹": 109, "highest_vibration_at_Γ_without_the_longitudinal_shift_in_cm⁻¹": 230, "highest_vibration_at_Γ_with_the_longitudinal_shift_in_cm⁻¹": 230}, "notes_on_the_results": {"notes": ["Electronic permittivity ε∞, with the ions held: 8.98 in the plane of a and b and 14.25 along c, with a mean of 10.74. Well below the gap and above the vibrations, the mean gives a refractive index of 3.277, and the birefringence is 0.777, with the higher index for a field along c. In r²SCAN, whose gaps are usually too narrow, the least direct gap is only 1.20 eV, so the index and the figures that follow from it may be too large. In our tests r²SCAN's ε∞ was 7% above measurement in GaAs, but 29% in Cu₂O, whose band edge has d states.", "Born charges in e, as means over directions: Se 0.00 (principal values −1.23, +0.36 and +0.88).", "Static permittivity, with the ions free and the cell held: 9.97 in the plane of a and b and 15.7 along c, with a mean of 11.9. Of the 1.14 that the ions add to the mean, 0.66 comes from the vibration at 144 cm⁻¹ (kinetic energy 100% Se) and 0.48 from that at 109 cm⁻¹ (100% Se). The polar vibrations' mean frequency, weighted by what each adds and taken over inverse squares, is 126 cm⁻¹.", "Optical vibrations at Γ, without the longitudinal shift, in cm⁻¹: 109*, 144* (×2), 222* (×2), 230. Those marked * are infrared-active. With the field that a long polar wave brings, the polar vibrations reach 222 cm⁻¹ at most, so the highest frequency is still the 230 of one that isn't polar."], "on_the_method": {"caveats": ["In r²SCAN, whose gaps are usually too narrow, the least direct gap is only 1.20 eV, so the index and the figures that follow from it may be too large."]}}, "run_times": {"this_calculation": ["Our DFT code, r²SCAN+rVV10 finite-difference Γ-point phonons with their ground state (3 atoms, 288 k-points): 20 s on 16 vCPUs (AMD EPYC).", "Our DFT code, r²SCAN DFPT permittivity and Born charges with their ground state (3 atoms, 288 k-points, 1,920-point non-uniform k-mesh for the field's response in a reduced basis): 75 s on 16 vCPUs (AMD EPYC).", "Together these used 25 vCPU-minutes."]}}